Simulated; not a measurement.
{"material": "amorphous SiO₂/largely crystalline HfO₂ with an oxide layer of 75% Zr and 25% Ce", "family": "dipole layers between amorphous silica and largely crystalline hafnia", "design": {"dopant": "Ce", "codopant": "Zr", "share": 75}, "added_cations_1e14_per_cm2": {"Ce": 1.81, "Zr": 5.44}, "method": "Learned potentials made this structure. NEP89 quenched the two films, and PET-MAD relaxed them, and then, with every mass set to 25 u, melted the middle of the stack at 5000 K, held it at 3200 K for 4.5 ps, cooled it to 1400 K in 9 ps and then to 100 K, and relaxed it. r²SCAN at 500 eV (PAW, Γ point, dipole correction) then relaxed it for up to 12 steps, towards 0.12 eV/Å. Atoms tagged 0 stayed where the potentials put them, and those tagged 2 moved as one body. The undoped stacks' and crystalline oxides' values were calculated beforehand in the DFT code, with the same PAW files. A threshold shift is the vacuum step of a blank, which is the same stack with a layer of HfO₂, less this stack's.", "check_against_measurements": "This method missed its check: for six elements, differences between mean shifts were 0.32 V off, where 0.25 was allowed and predicting no change gives 0.44. That supports a large change's direction, and not its size. The other quantities are unchecked. No measured shift was compared for Ce. No measured shift was compared for Zr.", "limits": "There is no silicon channel, gate metal or fixed charge, and the layer was put at the interface by hand. The potentials have no explicit long-range electrostatics. PET-MAD's energies favour large dipoles more than r²SCAN's do, so it probably exaggerates differences between layers. The slab's free faces can set its gap. The melt's height is fixed by an assumed volume for each oxide, which the added thickness mostly repeats.", "note": "This is one small glass. Its step scatters from glass to glass by 0.6 to 1.2 V, depending on the layer, so only the mean of many is a prediction. A state's shares are as the DFT code divides it among the atoms, and another division would give other shares.", "zero_of_the_shifts": "The blank only adds HfO₂ to HfO₂, which should shift nothing, yet its vacuum step lies 0.26 ± 0.05 V from that of the stack with no layer, for an unknown cause. So the zero of these shifts is unsure by about that much, and those from the blank were mostly more negative than the measured ones.", "threshold_shift_of_all_cells_V": {"mean": -0.289, "standard_error": 0.06, "cells": 124, "mean_from_the_stack_with_no_layer": -0.02}, "r2SCAN": {"vacuum_step_hafnia_less_silica_eV": -0.958, "slab_gap_eV": 1.712, "highest_filled_state_shares": {"O": 0.95, "Si": 0.0, "Hf": 0.04, "Zr": 0.0, "Ce": 0.0}, "lowest_empty_state_shares": {"O": 0.05, "Si": 0.0, "Hf": 0.0, "Zr": 0.0, "Ce": 0.94}, "threshold_shift_V": -0.007, "largest_force_left_eV_per_angstrom": 0.105, "dopants": {"Ce": {"effective_coordination_number": 5.27, "oxygen_bond_angstrom": 2.253, "share_of_its_oxygens_on_Si": 0.08, "share_of_its_oxygens_on_Hf": 0.75}, "Zr": {"effective_coordination_number": 4.62, "oxygen_bond_angstrom": 2.048, "share_of_its_oxygens_on_Si": 0.38, "share_of_its_oxygens_on_Hf": 0.46}}, "Si_O_Si_bridges": 43, "oxygens_on_one_Si": 10, "O_O_bonds": 0}, "HSE06_on_that_structure": {"vacuum_step_hafnia_less_silica_eV": -1.011, "slab_gap_eV": 3.155}, "structure_from_the_learned_potentials": {"cell_angstrom": [10.5, 10.5, 29.0], "elements": "O Si Si Si O O O Si O O O O O O O Si O O Si Si O O Si O O Si O O Si O Si O Si O Si O O O Si O O O O O Si Si O O O Si O O O O Si O O Si O O O O O Si O Si O Si Si Si O O O O Hf O O O Hf Hf O Hf O Hf Hf O O Hf O O O O Hf O O O O Hf Hf O O O Hf O O Hf O O O O Hf O Hf Hf O O Hf Hf Hf O O O O O O O O O Hf O O Hf Hf Hf Hf O O O O Hf O O O O O O O O O Zr Zr O Zr Ce Ce O O O O Zr O O O O Zr O O Zr", "tags": "000101011001010100111011011100010111100000010000100101010111101011000101121212111112222212121112122222221121222112121211212212111121221211222111111111111111111111111111", "positions_angstrom": [[7.743, 0.365, 5.451], [9.655, 6.299, 8.07], [7.18, 1.645, 6.326], [8.665, 6.732, 11.1], [1.966, 5.513, 5.653], [2.409, 3.423, 9.538], [10.245, 7.582, 7.285], [2.312, 9.778, 10.183], [2.721, 0.858, 10.336], [6.762, 8.245, 5.256], [7.498, 1.3, 7.904], [0.842, 9.567, 10.835], [8.402, 5.485, 7.419], [3.42, 7.518, 20.086], [0.429, 5.288, 7.991], [0.388, 8.528, 11.996], [3.124, 0.401, 6.677], [3.268, 7.054, 7.415], [10.373, 5.211, 13.302], [5.772, 2.975, 12.172], [9.263, 8.147, 11.686], [9.973, 4.476, 5.699], [5.611, 5.819, 10.969], [4.528, 6.167, 12.105], [5.882, 6.712, 7.244], [0.403, 2.548, 12.378], [4.03, 6.038, 14.974], [7.269, 10.149, 10.03], [1.796, 0.036, 7.547], [5.55, 1.588, 6.126], [4.544, 6.226, 8.002], [9.262, 5.71, 12.224], [3.195, 3.532, 8.094], [9.279, 6.586, 9.61], [3.299, 1.933, 13.469], [0.14, 9.198, 13.451], [9.506, 2.175, 12.99], [1.057, 1.199, 8.442], [6.973, 10.341, 8.453], [4.412, 6.795, 5.117], [4.245, 4.676, 7.62], [9.366, 8.758, 5.265], [4.045, 2.17, 8.202], [5.96, 4.226, 11.142], [7.913, 9.271, 5.846], [8.308, 4.665, 6.022], [7.144, 5.593, 5.218], [2.264, 9.379, 8.593], [6.19, 1.591, 11.407], [2.872, 6.86, 5.838], [5.365, 10.351, 8.095], [4.868, 6.241, 9.577], [7.734, 9.245, 7.494], [3.432, 9.047, 11.068], [6.051, 6.814, 5.632], [0.522, 2.125, 10.846], [7.751, 3.126, 5.996], [6.808, 0.091, 11.544], [8.354, 5.765, 18.013], [9.382, 7.311, 15.513], [1.094, 6.019, 14.081], [1.903, 3.441, 7.082], [7.055, 6.599, 11.022], [0.908, 4.65, 6.559], [4.15, 2.941, 12.526], [4.148, 9.518, 12.459], [0.64, 10.018, 6.576], [0.274, 8.526, 6.085], [4.538, 0.976, 7.244], [1.686, 1.968, 9.754], [1.712, 7.989, 5.447], [7.891, 0.029, 12.767], [5.728, 5.911, 18.324], [2.118, 5.789, 22.062], [9.755, 2.321, 19.719], [10.091, 2.294, 21.855], [1.962, 7.25, 16.449], [2.119, 9.289, 22.065], [1.97, 4.05, 18.464], [4.477, 5.748, 19.87], [5.847, 0.562, 20.292], [9.76, 5.81, 19.761], [0.704, 7.498, 20.205], [3.585, 9.288, 23.462], [6.249, 0.545, 22.36], [7.364, 2.296, 22.063], [4.836, 5.794, 21.878], [6.249, 7.543, 22.36], [6.353, 4.235, 16.412], [4.88, 0.542, 23.835], [8.436, 2.526, 18.114], [7.695, 4.045, 23.879], [9.884, 9.266, 19.701], [7.38, 7.347, 13.781], [3.41, 3.97, 19.982], [7.362, 9.295, 22.065], [8.73, 9.016, 17.974], [3.584, 2.288, 23.462], [8.841, 2.293, 23.443], [10.134, 7.544, 23.81], [7.693, 0.546, 23.878], [10.09, 5.792, 21.855], [3.584, 5.788, 23.46], [4.836, 9.294, 21.879], [8.684, 7.524, 19.967], [1.864, 0.653, 18.356], [2.436, 7.538, 23.878], [6.024, 7.584, 20.194], [2.437, 4.038, 23.878], [4.88, 7.54, 23.835], [1.005, 0.538, 22.343], [3.49, 0.408, 19.494], [7.251, 7.569, 18.444], [1.005, 4.038, 22.34], [1.684, 0.656, 16.381], [2.436, 0.538, 23.883], [7.183, 4.092, 18.496], [8.841, 5.792, 23.442], [0.452, 6.084, 16.048], [6.411, 7.317, 16.422], [10.135, 4.04, 23.811], [0.735, 0.646, 20.169], [10.132, 0.543, 23.811], [4.88, 4.042, 23.836], [3.804, 8.479, 17.848], [4.837, 2.295, 21.879], [3.333, 2.498, 17.893], [8.28, 10.217, 15.349], [2.023, 7.55, 18.545], [0.603, 5.88, 18.2], [2.119, 2.287, 22.064], [4.769, 9.256, 19.704], [1.004, 7.539, 22.34], [8.84, 9.293, 23.443], [4.614, 2.195, 19.757], [7.364, 5.794, 22.063], [0.727, 4.125, 12.479], [0.716, 4.067, 20.126], [7.695, 7.543, 23.877], [6.249, 4.044, 22.361], [10.09, 9.293, 21.855], [8.774, 0.503, 19.644], [0.993, 9.307, 18.385], [5.962, 4.027, 20.181], [9.52, 1.995, 15.633], [6.407, 1.398, 15.76], [1.449, 7.323, 12.015], [3.52, 2.364, 15.006], [6.209, 9.381, 18.272], [8.065, 1.552, 14.282], [0.929, 2.275, 15.702], [3.741, 8.481, 13.614], [5.081, 2.691, 16.32], [7.498, 5.887, 15.134], [7.643, 0.44, 17.615], [3.704, 0.45, 13.05], [3.223, 5.723, 18.124], [9.54, 4.8, 14.652], [1.612, 1.99, 13.424], [4.407, 6.855, 16.699], [8.656, 4.106, 20.012], [6.669, 3.026, 13.533], [1.347, 4.165, 16.386], [0.679, 2.342, 18.176], [3.038, 6.698, 13.272], [5.884, 2.326, 18.197], [5.7, 9.536, 12.065], [8.785, 8.791, 14.116]]}, "structure_after_r2SCAN": {"cell_angstrom": [10.5, 10.5, 29.0], "elements": "O Si Si Si O O O Si O O O O O O O Si O O Si Si O O Si O O Si O O Si O Si O Si O Si O O O Si O O O O O Si Si O O O Si O O O O Si O O Si O O O O O Si O Si O Si Si Si O O O O Hf O O O Hf Hf O Hf O Hf Hf O O Hf O O O O Hf O O O O Hf Hf O O O Hf O O Hf O O O O Hf O Hf Hf O O Hf Hf Hf O O O O O O O O O Hf O O Hf Hf Hf Hf O O O O Hf O O O O O O O O O Zr Zr O Zr Ce Ce O O O O Zr O O O O Zr O O Zr", "tags": "000101011001010100111011011100010111100000010000100101010111101011000101121212111112222212121112122222221121222112121211212212111121221211222111111111111111111111111111", "positions_angstrom": [[7.743, 0.365, 5.451], [9.655, 6.299, 8.07], [7.18, 1.645, 6.326], [8.557, 6.738, 11.037], [1.966, 5.513, 5.653], [2.41, 3.434, 9.533], [10.245, 7.582, 7.285], [2.211, 9.801, 10.185], [2.596, 0.885, 10.405], [6.762, 8.245, 5.256], [7.498, 1.3, 7.904], [0.701, 9.598, 10.744], [8.402, 5.485, 7.419], [3.014, 7.712, 19.93], [0.429, 5.288, 7.991], [0.253, 8.556, 11.908], [3.124, 0.401, 6.677], [3.268, 7.054, 7.415], [10.207, 5.248, 13.239], [5.529, 2.94, 12.002], [9.132, 8.153, 11.636], [9.973, 4.476, 5.699], [5.507, 5.803, 10.931], [4.469, 6.134, 12.108], [5.882, 6.712, 7.244], [0.23, 2.569, 12.274], [3.664, 5.967, 14.896], [7.223, 10.105, 10.023], [1.796, 0.036, 7.547], [5.55, 1.588, 6.126], [4.544, 6.226, 8.002], [9.157, 5.662, 12.088], [3.195, 3.532, 8.094], [9.235, 6.622, 9.578], [3.07, 1.912, 13.351], [0.018, 9.24, 13.358], [9.302, 2.265, 12.856], [1.057, 1.199, 8.442], [6.973, 10.341, 8.453], [4.412, 6.795, 5.117], [4.245, 4.676, 7.62], [9.366, 8.758, 5.265], [4.045, 2.17, 8.202], [5.766, 4.189, 10.982], [7.913, 9.271, 5.846], [8.308, 4.665, 6.022], [7.144, 5.593, 5.218], [2.264, 9.379, 8.593], [5.994, 1.558, 11.261], [2.872, 6.86, 5.838], [5.365, 10.351, 8.095], [4.766, 6.307, 9.577], [7.734, 9.245, 7.494], [3.288, 9.067, 11.12], [6.051, 6.814, 5.632], [0.372, 2.265, 10.714], [7.751, 3.126, 5.996], [6.663, 0.091, 11.48], [7.968, 5.964, 17.801], [9.135, 7.466, 15.451], [0.886, 6.155, 13.952], [1.903, 3.441, 7.082], [6.959, 6.557, 10.959], [0.908, 4.65, 6.559], [3.909, 2.87, 12.335], [4.04, 9.509, 12.5], [0.64, 10.018, 6.576], [0.274, 8.526, 6.085], [4.538, 0.976, 7.244], [1.625, 2.011, 9.744], [1.712, 7.989, 5.447], [7.762, 0.104, 12.676], [5.341, 6.089, 18.091], [1.689, 5.986, 21.862], [9.376, 2.521, 19.517], [9.662, 2.49, 21.656], [1.727, 7.446, 16.264], [1.69, 9.486, 21.865], [1.617, 4.227, 18.302], [4.105, 5.948, 19.671], [5.459, 0.77, 20.078], [9.371, 6.008, 19.557], [0.294, 7.685, 20.007], [3.155, 9.485, 23.263], [5.82, 0.742, 22.161], [6.935, 2.493, 21.863], [4.407, 5.991, 21.678], [5.82, 7.74, 22.161], [6.108, 4.389, 16.19], [4.45, 0.739, 23.635], [8.047, 2.708, 17.934], [7.265, 4.242, 23.679], [9.494, 9.436, 19.507], [7.262, 7.485, 13.644], [3.022, 4.164, 19.815], [6.932, 9.491, 21.866], [8.346, 9.181, 17.795], [3.155, 2.484, 23.263], [8.412, 2.49, 23.243], [9.704, 7.74, 23.61], [7.264, 0.743, 23.678], [9.66, 5.989, 21.656], [3.154, 5.985, 23.26], [4.407, 9.49, 21.68], [8.272, 7.701, 19.787], [1.482, 0.841, 18.185], [2.007, 7.734, 23.679], [5.611, 7.75, 19.985], [2.007, 4.235, 23.678], [4.45, 7.736, 23.636], [0.575, 0.735, 22.144], [3.091, 0.585, 19.332], [6.853, 7.761, 18.264], [0.575, 4.235, 22.141], [1.324, 0.816, 16.204], [2.007, 0.735, 23.684], [6.804, 4.281, 18.313], [8.412, 5.989, 23.243], [0.226, 6.249, 15.899], [6.032, 7.512, 16.206], [9.705, 4.237, 23.612], [0.337, 0.849, 19.97], [9.702, 0.74, 23.611], [4.45, 4.239, 23.637], [3.451, 8.674, 17.705], [4.408, 2.492, 21.68], [2.926, 2.65, 17.75], [8.056, 10.367, 15.232], [1.663, 7.755, 18.387], [0.248, 6.085, 18.008], [1.69, 2.484, 21.865], [4.377, 9.452, 19.513], [0.574, 7.736, 22.141], [8.411, 9.489, 23.243], [4.215, 2.382, 19.558], [6.934, 5.99, 21.864], [0.639, 4.116, 12.566], [0.31, 4.251, 19.922], [7.265, 7.74, 23.678], [5.82, 4.241, 22.162], [9.66, 9.49, 21.656], [8.406, 0.686, 19.43], [0.611, 9.492, 18.202], [5.566, 4.231, 19.978], [9.194, 2.198, 15.512], [6.108, 1.534, 15.597], [1.325, 7.36, 11.877], [3.209, 2.509, 14.845], [5.837, 9.572, 18.09], [7.825, 1.674, 14.152], [0.617, 2.457, 15.559], [3.662, 8.416, 13.623], [4.803, 2.876, 16.092], [7.274, 6.089, 15.093], [7.279, 0.613, 17.445], [3.615, 0.421, 13.152], [2.844, 5.92, 17.974], [9.339, 4.933, 14.585], [1.406, 1.863, 13.227], [4.005, 7.034, 16.499], [8.26, 4.311, 19.81], [6.394, 3.046, 13.372], [1.093, 4.34, 16.227], [0.295, 2.527, 17.958], [2.87, 6.685, 13.142], [5.488, 2.55, 17.99], [5.577, 9.537, 12.043], [8.636, 8.935, 14.017]]}, "run_times": ["melt and quench of 2 cells with the learned potential PET-MAD, 64 runs (168 atoms): 2,177 to 7,781 s each on 4 vCPUs (AMD EPYC, Intel Xeon).", "r²SCAN relaxation, 128 runs (168 atoms): 385 to 3,536 s each on 16 vCPUs (AMD EPYC, Intel Xeon).", "HSE06 single point, 4 runs (168 atoms): 550 to 2,776 s each on 16 vCPUs (AMD EPYC, Intel Xeon)."]}